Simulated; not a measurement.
{"step": "RhCl(PF3)2* + H* → Rh(PF3)2* + HCl*", "face": "RhAl(110)", "about": "Part of a network of reactions for the thermal atomic layer deposition of RhAl on itself. The slab was cut from the crystal at rev-vdW-DF2's lattice (a = 2.990 Å), and is 6.4 Å thick, with its lowest 50% of atoms held and Al and Rh outermost. In rev-vdW-DF2 it had the lowest surface energy of 8 endings of 5 low-index faces that aren't polar, each in its smallest cell, at chemical potentials midway between those of the film's equilibria with its two neighbouring solids. In rev-vdW-DF2's tests of this slab with Cl, CO and an adatom, a finer k-mesh than the energies' moved an energy of adsorption by up to 0.04 eV (2.3%), a wider cell (where the site was the same) by 0.009 eV (0.5%), and more held layers by 0.06 eV (3.7%), where the percentages are of those energies' mean size.", "method": "Plane-wave PAW DFT in our DFT code. rev-vdW-DF2 made the structures and vibrations, from starts that learned potentials proposed, and r²SCAN+rVV10, optB88-vdW and RPBE are single points on those structures. optB88-vdW is close kin to rev-vdW-DF2, so their agreement shows little, and RPBE has no dispersion, so it binds large fragments too weakly. A star marks what is adsorbed. Each fragment is alone in its cell on a clean face, where a film that grows is crowded and rough. Energies are electronic, with no zero-point energy unless they say so. The slab is Al56Rh56, with its lowest 56 atoms held, in a cell of 1.77 nm² by 25 Å, with a dipole correction. Its k-mesh is 2×2 shifted for structures and 2×2 shifted for energies, which are extrapolated from a Gaussian smearing of 0.2 eV. Each energy had a search for lower electronic states. rev-vdW-DF2's also tested for a magnet, and the other methods have spin only where it found one. Wavenumbers are with the slab held still, so by the reduced mass the stretch of a bond to one of its atoms is too low, by up to about half where that atom is much the lighter. Reactants and products are each at their lowest found, and apart, from runs that aren't among those timed here. For a metal complex that any cycle doses, a whole silane, H2, O2, O3 and N2O, that is only among the forms in which it lands from the gas. Atoms count as bonded within 1.22 times the sum of their covalent radii plus 0.1 Å, and hollows of different stacking aren't told apart.", "search": "The learned potential PET-MAD began 36 scans and 80 guesses with the bonds half made, and refined the lowest. Another learned potential climbed from 32 copies of the lowest tops. A second search began from a low pose of RhCl(PF3)2* that DFT had relaxed. DFT tried 4 of the lowest paths, and a lower one may exist. Moves between sites and conformers are taken to be faster than the step. One calculator jumped between all these structures, which is the likely cause of any warning on its trajectory's energy.", "known_errors": ["Against 15 barriers of small molecules on Ru, Rh, Ir and NiAl, derived from measurements (three are those of functionals that match molecular beams, one of them RPBE), the mean absolute error was 0.41 eV (46% of the mean size) in rev-vdW-DF2, 0.50 (55%) in r²SCAN+rVV10, 0.35 (39%) in optB88-vdW and 0.16 (18%) in RPBE. On average rev-vdW-DF2 put the 7 from the gas 0.56 eV (77%) too low, the 5 splittings on the surface 0.29 eV (31%) too low and the 3 recombinations 0.28 eV (22%) too high. In rev-vdW-DF2, 29 differences between them of over 0.2 eV (0.87 on average) were 58% off, and 86% had the right sign. So rev-vdW-DF2 missed our pass mark (0.2 eV and 25%, with differences under 50% off and 85% right in sign). RPBE met it. Trends between faces are barely tested. No measured case had a halogen, a precursor or a large ligand, or was on Mo or a silicide.", "In all 26 whole reactions that were checked against tabulated enthalpies (of metal halides, carbonyls and RuO₄), all four methods put the way from the gaseous precursor to the film too far uphill, by a mean 1.6 to 1.9 eV a molecule (47% to 57% of the mean size). Their spread doesn't show this error, and how it's shared among the steps is unknown.", "A random 162 steps were searched again on PET-MAD alone, about three times as hard and from another seed. In rev-vdW-DF2 its top was over 0.1 eV lower (about 14% of a typical barrier) in 24, and that much higher in 11. Only 10 of the lower ones were converged saddles that lead to the products, and those were at most 0.5 eV lower.", "As a test of the program alone, VASP made r²SCAN+rVV10 single points on the same structures for 1099 steps of smaller fragments without spin. Its barriers differed from our DFT code's by a mean 0.004 eV (0.6% of their mean size), and by at most 0.03."], "outcome": "On the lowest proposed path DFT couldn't converge this step's saddle, so the barrier is only an estimate, which may be too high or too low. The top is no stationary point: DFT relaxed it with its reacting coordinates held where PET-MAD's path was highest, and with springs on any other bond within the adsorbate that was about to part. ", "reaction_energy_eV": {"rev-vdW-DF2": 0.66, "r²SCAN+rVV10": 0.85, "optB88-vdW": 0.59, "RPBE": 0.33, "range": "0.52 eV, 86% of their mean size (0.26 eV without RPBE)", "signs": "agree"}, "in_rev-vdW-DF2": {"apart": {"RhCl(PF3)2*": "Rh to 2 Al and 2 Rh; Cl to 1 Rh", "H*": "H to 1 Al and 2 Rh", "Rh(PF3)2*": "Rh to 2 Al and 2 Rh", "HCl*": "no bond to the slab"}, "at_the_top": {"bonds_to_the_slab_Å": {"Rh1–Al(s)": [2.42, 2.44], "Rh1–Rh(s)": [2.74, 2.96], "Cl2–Al(s)": [2.29], "P4–Rh(s)": [2.29], "F6–Al(s)": [1.79], "H11–Rh(s)": [1.7]}, "own_bonds_Å": {"Rh1–P4": 2.21, "F3–P4": 1.59, "P4–F5": 1.58, "P4–F6": 2.11, "Rh1–P8": 2.21, "F7–P8": 1.58, "P8–F9": 1.58, "P8–F10": 1.58}, "bader_charge_e": -2.0, "bader_charges_e": {"Rh1": -0.87, "Cl2": -0.62, "F3": -0.79, "P4": 1.86, "F5": -0.79, "F6": -0.84, "F7": -0.79, "P8": 2.41, "F9": -0.79, "F10": -0.79}, "work_function_eV": {"clean": 5.02, "with_it": 5.51}, "d_band_centre_of_the_bonded_atoms_when_clean_eV": -1.62, "largest_move_of_a_slab_atom_Å": 0.15, "wavenumbers_cm-1": "142i 11i 13 32 44 49 66 85 96 110 116 128 177 178 185 197 250 265 273 303 320 341 349 376 483 503 611 774 802 816 829 831 1189", "structure_Å": "Rh1 0.00 0.00 1.78; Cl2 -1.01 4.05 2.31; F3 -0.24 -2.74 3.09; P4 0.85 -2.00 2.19; F5 2.09 -2.07 3.18; F6 1.32 -4.04 1.89; F7 -0.42 -0.15 5.00; P8 -0.51 0.83 3.76; F9 -1.92 1.45 4.11; F10 0.42 1.98 4.33; H11 0.41 4.03 1.28; Al(s) 1.20 1.01 -0.06; Al(s) -1.46 -0.81 0.00; Rh(s) -1.34 1.79 -0.15; Rh(s) 1.08 -1.70 -0.07; Al(s) -1.35 4.41 0.08; Al(s) 1.13 -4.30 0.14; Rh(s) 1.15 3.54 -0.17"}}, "notes": ["Whatever has over nine atoms other than H is in a wider cell than the rest. Each energy is taken against its own cell's clean slab.", "In rev-vdW-DF2, r²SCAN+rVV10, optB88-vdW the top lies below the reactants or the products, so the barrier is only the rise to the higher of those."], "run_times": ["a search for a fragment's poses with the learned potential PET-MAD (122 atoms): 1,230 s on 16 vCPUs (AMD EPYC).", "a search for a step's saddles with the learned potential PET-MAD, 2 runs (123 atoms): 3,744 to 4,418 s each on 16 vCPUs (AMD EPYC).", "rev-vdW-DF2 search for a saddle and its ends in our DFT code, with the learned potential PET-MAD choosing the steps, 2 runs (123 atoms): 2,038 to 3,136 s each on 16 vCPUs (AMD EPYC).", "rev-vdW-DF2 relaxation of a slab in our DFT code (112 atoms): 67 s on 16 vCPUs (AMD EPYC).", "rev-vdW-DF2 single point on a slab in our DFT code, with a search for lower electronic states, 3 runs (112 to 123 atoms): 44 to 496 s each on 16 vCPUs (AMD EPYC).", "r²SCAN+rVV10 single point on a slab in our DFT code, with a search for lower electronic states, 2 runs (112 to 123 atoms): 207 to 356 s each on 16 vCPUs (AMD EPYC, Intel Xeon).", "optB88-vdW single point on a slab in our DFT code, with a search for lower electronic states, 2 runs (112 to 123 atoms): 50 to 58 s each on 16 vCPUs (AMD EPYC).", "RPBE single point on a slab in our DFT code, with a search for lower electronic states, 2 runs (112 to 123 atoms): 45 to 118 s each on 16 vCPUs (AMD EPYC, Intel Xeon).", "searches for saddles and their ends with a learned potential, and not DFT (123 atoms): 15 s on one shared H100.", "rev-vdW-DF2 relaxation of a held top in our DFT code, with the learned potential PET-MAD choosing the steps (123 atoms): 198 s on 16 vCPUs (AMD EPYC).", "rev-vdW-DF2 force constants of an adsorbate by finite differences in our DFT code, 2 runs (123 atoms): 949 to 1,550 s each on 16 vCPUs (AMD EPYC, Intel Xeon)."]}